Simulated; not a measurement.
{"formula": "CsVBr3", "space_group": "P6_3/mmc", "property": "electric field gradients and quadrupole couplings", "method": {"name": "r²SCAN+U+rVV10 (U = 1 eV on V)", "program": "dft", "known_error": "In our tests on 74 crystals, none a known magnet or with a U, 83 quadrupole couplings lay typically 10% from the measured ones, but small ones can be far off, and in four salts with nearly degenerate d orbitals Fe's Mössbauer splittings were mostly 1.6 to 3 times too large."}, "notes": ["The gradients are for atoms at rest. Vzz is the tensor's principal value of largest size. A coupling is the size of eQVzz/h, for the isotope's tabulated quadrupole moment Q (Stone, IAEA, INDC(NDS)-0833, 2021).", "The gradients are those of the magnetic state, whose order, uneven filling of the orbitals or slight distortion can give a site a gradient or an asymmetry that the structure's symmetry forbids. Where it makes a site's atoms differ, the largest is given. An NQR line leaves out the hyperfine field of that order, which would split it.", "The remaining notes are on the crystal's structure and ground state.", "In our tests on five chlorides and bromides, the gap in r²SCAN with a U was up to 1.5 eV too narrow.", "r²SCAN+U+rVV10 can choose the wrong magnetic order, or give one to a crystal that really has none."], "values": {"sites": {"Cs": {"Vzz_1e21_V_per_m2": 3.02, "asymmetry": 0.0, "isotope": "133Cs", "quadrupole_coupling_size_MHz": 0.251, "highest_NQR_line_MHz": 0.054}, "V": {"Vzz_1e21_V_per_m2": -0.26, "asymmetry": 0.02, "isotope": "51V", "quadrupole_coupling_size_MHz": 0.33, "highest_NQR_line_MHz": 0.071}, "Br": {"Vzz_1e21_V_per_m2": -13.0, "asymmetry": 0.57, "Vzz_axis": "at right angles to c", "isotope": "79Br", "quadrupole_coupling_size_MHz": 97.4, "highest_NQR_line_MHz": 51.2}}}, "structure": {"cell": {"a": 7.534, "c": 6.305}, "sites": [["Cs", "2c", "1/3", "2/3", 0.25], ["V", "2a", 0, 0, 0], ["Br", "6h", 0.8374, 0.6748, 0.25]], "relaxed_in": "r²SCAN+U+rVV10 (U = 1 eV on V)", "starting_structure": "a measured one from the Crystallography Open Database"}, "ground_state": {"method": "r²SCAN+U+rVV10", "program": "dft", "energy_above_hull_meV_per_atom": 0, "magnetic_order": "antiferromagnetic"}, "notes_on_the_results": {"notes": ["By Löwdin's projections, Br's p orbital along the axis of Vzz holds 1.87 electrons, and the two across it 1.79 each on average. These counts move charge from anions to cations, so they compare only between sites with like neighbours, and to about 0.03 electron. In our tests an imbalance of under 0.2 electron followed the gradient poorly."]}, "run_times": {"this_property": ["r²SCAN+U+rVV10 single point with electric field gradients (20 atoms, 64 k-points, spin-polarised): 22 s on 16 vCPUs (AMD EPYC).", "r²SCAN+U+rVV10 single point (20 atoms, 64 k-points, spin-polarised): 26 s on 16 vCPUs (AMD EPYC).", "Together these used 13 vCPU-minutes."]}}